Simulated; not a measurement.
{"formula": "Ti2MoAu2", "space_group": "Cmmm", "property": "Mössbauer parameters", "of": {"nucleus": "197Au"}, "method": {"name": "r²SCAN", "program": "dft", "known_error": "Those of linear gold(I) were 11 to 38% too small, and those of square-planar gold(III) up to 1.9 mm/s off, most of all where the measured one is near zero."}, "notes": ["Spin–orbit coupling is left out, which can move the gradients at and beside Au. In our tests it moved some heavy elements' by next to nothing, and Bi's in Bi₂Se₃ by over half.", "Where the asymmetry is near 1, the signs and Vzz's axis say little.", "The line was fitted to shifts from −1.47 to +2.45 mm/s, so one outside that range may be further off."], "structure": {"cell": {"a": 3.241, "b": 16.728, "c": 3.177}, "sites": [["Ti", "4i", 0, 0.0886, 0], ["Mo", "2c", 0.5, 0, 0.5], ["Au", "4j", 0, 0.318, 0.5]], "relaxed_in": "r²SCAN", "starting_structure": "a calculated one from the Alexandria database"}, "values": {"sites": {"Au": {"isomer_shift_mm_per_s": null, "quadrupole_splitting_mm_per_s": -3.4, "Vzz_1e21_V_per_m2": -28.4, "asymmetry": 0.91, "Vzz_axis": "along b (towards a neighbouring Mo)"}}}, "ground_state": {"method": "r²SCAN", "program": "dft", "energy_above_hull_meV_per_atom": 71, "magnetic_order": "none"}, "notes_on_the_results": {"notes": ["The parameters are for atoms at rest. Velocities are for the γ ray of 77.3 keV. The splitting has the sign of eQVzz, for the ground level's tabulated quadrupole moment Q of +547 mb (Stone, IAEA, INDC(NDS)-0833, 2021).", "At Au the isomer shift comes out as +4.79 mm/s.", "By Löwdin's projections in the DFT code, Au's d orbitals hold 9.63 electrons, and dxy + dx²−y² − (dxz + dyz)/2 − dz² is +0.04, with z along the axis of Vzz. These counts move charge from anions to cations, so they compare only between sites with like neighbours, and to about 0.03 electron. A positive imbalance makes Vzz more positive, but uneven p orbitals, which aren't counted, often outweigh it.", "The isomer shift is against a source in Pt, from the density at the nucleus by a straight line that is fitted to the measured shifts of 12 sites. It misses those by nearly a fifth of their range, so the shift isn't given as a value."]}, "run_times": {"this_property": ["r²SCAN single point with electric field gradients (5 atoms, 4,500 k-points): 2.6 min on 4 vCPUs (Intel Xeon).", "r²SCAN single point with electric field gradients on a coarser k-mesh as a check (5 atoms, 2,080 k-points): 61 s on 4 vCPUs (Intel Xeon).", "r²SCAN single point (5 atoms, 990 k-points): 20 s on 4 vCPUs (AMD EPYC).", "Together these used 16 vCPU-minutes."]}}